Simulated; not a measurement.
{"formula": "VCrCo2", "space_group": "P4/mmm", "property": "orbital make-up of the electronic states", "method": {"name": "r²SCAN, with Löwdin's projections of the states", "program": "our DFT code", "known_error": "In our tests on 61 crystals, our DFT code and VASP agreed within 0.05 eV on a centre and 1 point on a share nine times in ten, but another choice of orbitals often changes a share by 10 to 60% of itself, and typically moves a centre by 0.1 eV, or by 0.3 for an early metal's d and 0.7 for a metal's p."}, "notes": ["Our DFT code projects the states on free atoms' orbitals, made orthogonal by Löwdin's method, and our own script averages over energy, so counts and shares are approximate.", "A shell's centre is the mean energy of the middle 80% of its filled states, over all its element's atoms, and its marks are the means around their 10% and 90% points. Its count includes its share of the bonds, so a formally empty shell has one too.", "Energies are from the Fermi level, and states are counted down to −12 eV, or −17 for V 3d and Cr 3d. A shell may have gaps between its marks, so its centre is a mean and needn't be a level. Weight in a distant band can pull a mark far out, and the centre too.", "Densities of states are of both spins, and are converged to about 5%, except beside narrow peaks and in dips. Those at the Fermi level are averaged over about 0.1 eV, so beside a steep edge they take in its tail.", "The rest of the states lies in shells that aren't named, such as most elements' outer s, or in no orbital, as between the atoms. Most metals' empty p shells aren't projected on, so their neighbours' counts and shares take in part of that weight.", "The remaining notes are on the crystal's structure and ground state.", "r²SCAN puts the magnetic metals Cr, Fe and Co too low in energy beside many of their compounds, so one that has been made can seem unstable, most of all where that element is among its competing phases.", "r²SCAN can give a metal moments that are too large, or that the real one lacks, and can choose the wrong order."], "caution": "The crystal's structure or ground state is in some doubt; see the notes after the results.", "values": {"filled_shells": {"V 3d": {"electrons_per_atom": 3.9, "centre_eV": -2.38, "lower_mark_eV": -4.4, "upper_mark_eV": -0.4}, "Cr 3d": {"electrons_per_atom": 5.2, "centre_eV": -2.05, "lower_mark_eV": -4.4, "upper_mark_eV": -0.6}, "Co 3d": {"electrons_per_atom": 7.7, "centre_eV": -2.62, "lower_mark_eV": -4.3, "upper_mark_eV": -1.2}}, "states_at_the_fermi_level_per_eV_per_atom": 0.66, "mean_states_per_eV_per_atom_in_ranges_from_the_fermi_level": {"−1.5 to 0 eV": 1.17, "−0.3 to 0 eV": 0.7, "0 to 0.3 eV": 0.65, "0 to 1.5 eV": 1.24}, "shares_at_the_fermi_level_percent": {"V 3d": 44, "Cr 3d": 25, "Co 3d": 18, "the rest": 14}, "states_at_the_fermi_level_per_eV_per_atom_of_its_element": {"V 3d": 1.15, "Cr 3d": 0.65, "Co 3d": 0.24}}, "structure": {"cell": {"a": 4.044, "c": 2.887}, "sites": [["V", "1a", 0, 0, 0], ["Cr", "1c", 0.5, 0.5, 0], ["Co", "2e", 0, 0.5, 0.5]], "relaxed_in": "r²SCAN", "starting_structure": "a calculated one from the Alexandria database"}, "ground_state": {"method": "r²SCAN", "program": "our DFT code", "energy_above_hull_meV_per_atom": 52, "magnetic_order": "ferromagnetic"}, "notes_on_the_results": {"notes": ["Within 1.5 eV of the Fermi level the density of states, per eV and atom and averaged over about 0.1 eV, is highest (2.20) at +1.25 eV. Within 1.5 eV of the Fermi level it is lowest (0.53) at −0.50 eV.", "The remaining notes are on the crystal's structure and ground state.", "The crystal's relaxation moved far from the starting structure."]}, "run_times": {"this_property": ["Our DFT code, r²SCAN single point with density of states (4 atoms, 972 k-points, 5,888-point k-mesh for the density of states, spin-polarised): 90 s on 4 vCPUs (Intel Xeon)."]}}